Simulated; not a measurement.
{"formula": "CuCoAs2O7", "space_group": "P1", "property": "refractive index and optical absorption", "method": {"name": "r²SCAN+U by independent particles, moved to HSE06's gap, without excitons, local fields, phonons or spin–orbit coupling", "program": "dft", "known_error": "We have no test on magnets, and in our tests on 54 other crystals with direct gaps over 1.2 eV, it missed the refractive index measured below the gap by 3% on average."}, "notes": ["The onsets share the error of HSE06's gap. In our tests on 44 magnetic insulators of 3d metals, HSE06 missed the measured gap, mostly an edge of absorption, by 0.7 eV on average, and was usually too wide.", "The remaining notes are on the crystal's structure and ground state.", "r²SCAN binds monovalent Cu in oxides too weakly against divalent Cu and the metal, by about 0.1 eV for each Cu atom in our test against measurement. So it makes Cu₂O unstable against CuO and Cu, though the real one is stable.", "r²SCAN+U can choose the wrong magnetic order, or give one to a crystal that really has none."], "caution": "Some of these results are doubtful; see the notes after them.", "structure": {"cell": {"a": 4.807, "b": 5.418, "c": 5.405, "alpha": 103.19, "beta": 98.29, "gamma": 100.97}, "sites": [["Cu", "1a", 0, 0, 0], ["Co", "1a", 0.0714, 0.59, 0.3518], ["As", "1a", 0.4813, 0.4736, 0.8858], ["As", "1a", 0.6785, 0.0249, 0.4668], ["O", "1a", 0.259, 0.3424, 0.0609], ["O", "1a", 0.3346, 0.6129, 0.6798], ["O", "1a", 0.3526, 0.8834, 0.2835], ["O", "1a", 0.6282, 0.2144, 0.7563], ["O", "1a", 0.7917, 0.6816, 0.0722], ["O", "1a", 0.8652, 0.2112, 0.308], ["O", "1a", 0.8962, 0.861, 0.6084]], "relaxed_in": "r²SCAN+U (U = 2.3 eV on Co)", "starting_structure": "a calculated one from the Open Quantum Materials Database"}, "values": {"refractive_index_at_long_wavelengths": 1.9, "electronic_permittivity": 3.6, "refractive_index_at_589_nm": 1.97, "refractive_index_at_589_nm_by_polarisation": {"at 18° from a": 1.9, "at 41° from c": 1.97, "at 32° from b": 2.03}, "birefringence_at_long_wavelengths": 0.103, "birefringence_at_589_nm": 0.138, "abbe_number": null, "onset_of_direct_absorption_at_1_per_μm_eV": 2.73, "onset_above_band_gap_eV": 0.07, "onset_of_direct_absorption_at_10_per_μm_eV": 3.11, "direct_absorption_at_589_nm_per_μm": 0, "efficiency_of_an_ideal_solar_cell_0.5_μm_thick_by_direct_absorption_percent": 7.6}, "ground_state": {"method": "r²SCAN+U", "program": "dft", "energy_above_hull_meV_per_atom": 34, "magnetic_order": "antiferromagnetic"}, "notes_on_the_results": {"notes": ["Every transition is moved up by 1.59 eV, which makes the least direct gap 2.72 eV, as in HSE06. The band gap in HSE06 is 2.66 eV, and without phonons nothing is absorbed between the two.", "The transition across r²SCAN+U's least direct gap is forbidden or nearly so: its Kane energy 2|p|²/m is under 0.01 eV. No transition at that point up to 3.0 eV higher has a mean Kane energy of 1 eV.", "The polarisations' onsets lie close together: their spread, from where one reaches 1 per μm to where all do, is 0.02 eV.", "Up to 10 eV, the mean ε₂, smoothed, has peaks of 1.5 at 3.2 eV, 0.92 at 3.9 eV and 2.3 at 7.4 eV.", "The mean index rises by 0.0878 from 656 to 486 nm, for an Abbe number of 11.0, which doesn't count, since the crystal absorbs at or near those wavelengths.", "Sunlight (AM1.5G) offers 4.4 mA/cm² above the band gap of 2.66 eV, of which a film 500 nm thick on a mirror, with no reflection at its front, absorbs 3.5 by direct transitions. With only the radiative loss of a perfect absorber with that gap, a film's efficiency would be 7.6%. That is as uncertain as the absorption near the edge.", "The shift exceeds the gap that it corrects, so the strength of the absorption near the edge is uncertain. Where that absorption is strong, the index is uncertain too, even at long wavelengths. In a magnet one shift for all transitions is crude, and those within an ion's own shell, which colour many such crystals, are missing.", "The remaining notes are on the crystal's structure and ground state.", "The crystal's relaxation moved far from the starting structure.", "The crystal has moments on Cu, which has no U, and in our tests on such compounds the gap in r²SCAN+U was typically a third of HSE06's."]}, "run_times": {"this_property": ["HSE06 single point with band energies (22 atoms, 32 k-points, bands at 6 k-points, spin-polarised): 3.0 min on 16 vCPUs (AMD EPYC).", "r²SCAN+U single point with independent-particle optics, 2 runs (22 atoms, 168 k-points, spin-polarised): 2.3 min (1 k-point for the optics, 38 empty bands) and 17 min (70 empty bands) on 16 vCPUs (AMD EPYC).", "Together these used 5.9 vCPU-hours."]}}